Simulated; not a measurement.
{"formula": "HfZrRu2", "space_group": "P4/mmm", "property": "optical response and colour of a metal", "method": {"name": "r²SCAN", "program": "dft", "known_error": "In our tests on 21 metals, its reflectance near 633 nm missed the measured one by 4 percentage points in the median, but by 19 to 28 in copper, TiN and AuAl₂, and in an earlier test by 38 in VN."}, "notes": ["The spectrum is that of independent particles, without local fields or spin–orbit coupling. The free electrons' damping isn't calculated, but taken as 0.1 eV. The transitions between bands are smeared by 0.1 eV, and their lifetimes, which would smooth peaks and dips, are left out.", "A reflectance is a flat surface's at normal incidence, and the colour is that of its mirror reflection in daylight. They and ε are means over polarisations. The film is free-standing and has that mean ε, and the sunlight is AM1.5G. The sphere is far smaller than the wavelength, and a value for a range is a mean over photon energy. The dip is the lowest clear local minimum from 390 to 750 nm, and its place is only rough.", "The lowest plasmon is taken as the first energy at which ε₁ rises through zero with an ε₂ under 2, or under 5 if that zero is sharp. The strongest peak of energy loss can lie far higher. Over 8 eV ε₁ often grazes zero, so the plasmon can be many eV wide, and another zero could have counted. Its energy hasn't been tested against measurement."], "structure": {"cell": {"a": 4.589, "c": 3.244}, "sites": [["Hf", "1a", 0, 0, 0], ["Zr", "1c", 0.5, 0.5, 0], ["Ru", "2e", 0, 0.5, 0.5]], "relaxed_in": "r²SCAN", "starting_structure": "a calculated one from the Alexandria database"}, "values": {"unscreened_plasma_energy_of_free_electrons_eV": 4.47, "polarisation_of_plasmon_and_onset": "none, as they are those of the mean ε", "lowest_plasmon_eV": 12.62, "interband_onset_eV": null, "reflectance_percent": {"450 nm": 47, "550 nm": 50, "633 nm": 53, "650 nm": 54}, "permittivity_at_633_nm": {"ε1": 5.8, "ε2": 24}, "dip_in_reflectance": {"wavelength_nm": 450, "reflectance_percent": 47}, "interband_ε2": {"0.5 eV": 24, "0.75 eV": 38, "1 eV": 27, "1.25 eV": 24, "1.5 eV": 22, "2 eV": 23, "3 eV": 19, "5 eV": 16}, "colour_CIELAB": {"L*": 76, "a*": 2, "b*": 3, "C*": 4}, "sunlight_absorbed_by_an_opaque_piece_percent": 46, "daylight_through_a_10_nm_film_percent": 22, "width_of_hyperbolic_range_eV": 0.0, "absorption_of_a_small_sphere_in_water_um2_per_um3": {"400 to 700 nm": 10, "700 to 1350 nm": 4.7}, "mean_interband_ε2_from_800_to_2500_nm": 28}, "ground_state": {"method": "r²SCAN", "program": "dft", "energy_above_hull_meV_per_atom": 2, "magnetic_order": "none"}, "notes_on_the_results": {"notes": ["The mean ε₁ first rises through zero at 0.94 eV, but with an ε₂ of 30 that is too damped to count as a plasmon. The lowest zero that is sharp, or has little loss, is the plasmon at 12.62 eV.", "Up to 8 eV, the mean ε₂ of the transitions between bands has local peaks of 39 at 0.7 eV, 23 at 3.9 eV and 14 at 6.1 eV. It is already over 1 at 0.3 eV, the lowest energy that is looked at, so no onset is given. A clear window, in which it stays under 1 just above the plasmon, is looked for only where the plasmon lies under 5 eV.", "The absorption of a small sphere of it in water has no strong, clear peak between 0.5 and 5 eV, but rises to 34 μm² per μm³ by 5 eV. The sphere's plasmon needs ε₁ near −3.5 and a small ε₂."]}, "run_times": {"this_property": ["r²SCAN single point with independent-particle optics (4 atoms, 882 k-points, 441-point k-mesh for the optics, 78 bands, k·p interpolation between the k-points): 48 s on 4 vCPUs (AMD EPYC)."]}}